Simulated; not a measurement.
{"formula": "CoHPO3·H2O", "space_group": "Pca2_1", "property": "magnetic ordering temperature, exchange couplings and magnons", "method": {"name": "r²SCAN+U+rVV10 (U = 2.3 eV on Co) fit to collinear orders' energies, with a classical Monte Carlo", "program": "The DFT code and UppASD 6.0.2", "known_error": "On oxides and fluorides with a U it was mostly too low, and came within a quarter of the measured ordering temperature for 7 of 9 in our first test but only 1 of 11 in a second, where it gave 0.1 to 2 times the measured one, and it was far too high for a ferromagnetic iodide."}, "notes": ["These values belong to the calculated collinear order, which may well not be the real one, and another order would have others.", "The couplings are from the energies of collinear orders, with the relaxed crystal held. 23 runs were made, in cells of up to 144 atoms. The k-meshes have 8 to 27 points.", "The magnons are from linear spin-wave theory without anisotropy.", "The Curie–Weiss temperature is much rougher than an ordering temperature, and can have the wrong sign where couplings compete.", "A coupling's neighbours are the number of such pairs that an atom of its first site has, on average.", "With the same couplings, quantum spins S would have mean-field and Curie–Weiss temperatures (S + 1)/S times as large as these classical ones.", "With a U the couplings and magnons may still be too strong. Classical spins order too low, which can hide that in the temperature.", "An element's sites are numbered as they come in the structure.", "The remaining notes are on the crystal's structure and ground state.", "In our tests on oxides, the gap in r²SCAN with a U missed measured ones by 0.5 eV on average, and was about as often too wide as too narrow.", "r²SCAN+U+rVV10 can choose the wrong magnetic order, or give one to a crystal that really has none."], "caution": "Some of these results are doubtful; see the notes after them.", "values": {"neel_temperature_K": 6.0, "mean_field_temperature_K": 24, "curie_weiss_temperature_K": 13, "model_keeps_the_order": true, "magnon_bandwidth_meV": 7.5, "fastest_magnon_speed_km_per_s": 0.67, "slowest_magnon_speed_km_per_s": 0.12, "mean_spins_with_what_they_induce_μB": {"Co1": 3.0, "Co2": 3.0}, "chief_couplings": [{"pair": "Co1–Co2", "distance_Å": 2.99, "neighbours": 1, "spins": "parallel", "J_meV": 4.73}, {"pair": "Co1–Co2", "distance_Å": 3.16, "neighbours": 1, "spins": "parallel", "J_meV": 0.44}, {"pair": "Co1–Co2", "distance_Å": 3.59, "neighbours": 1, "spins": "opposed", "J_meV": 0.38}, {"pair": "Co1–Co2", "distance_Å": 6.07, "neighbours": 1, "spins": "opposed", "J_meV": -0.36}, {"pair": "Co1–Co2", "distance_Å": 6.09, "neighbours": 1, "spins": "opposed", "J_meV": -0.5}, {"pair": "Co1–Co2", "distance_Å": 6.19, "neighbours": 1, "spins": "parallel", "J_meV": 0.02}, {"pair": "Co1–Co2", "distance_Å": 6.33, "neighbours": 1, "spins": "parallel", "J_meV": -0.2}, {"pair": "Co1–Co2", "distance_Å": 6.5, "neighbours": 1, "spins": "opposed", "J_meV": -1.03}, {"pair": "Co1–Co1", "distance_Å": 4.89, "neighbours": 2, "spins": "parallel", "J_meV": -0.2}, {"pair": "Co1–Co1", "distance_Å": 5.67, "neighbours": 2, "spins": "opposed", "J_meV": 0.04}, {"pair": "Co1–Co1", "distance_Å": 5.76, "neighbours": 2, "spins": "opposed", "J_meV": 0.03}, {"pair": "Co2–Co2", "distance_Å": 5.69, "neighbours": 2, "spins": "opposed", "J_meV": 0.05}, {"pair": "Co2–Co2", "distance_Å": 5.78, "neighbours": 2, "spins": "opposed", "J_meV": 0.04}]}, "structure": {"cell": {"a": 8.97, "b": 7.781, "c": 10.087}, "sites": [["Co", "4a", 0.0944, 0.1257, 0], ["Co", "4a", 0.0925, 0.1315, 0.3557], ["H", "4a", 0.0139, 0.7323, 0.1783], ["H", "4a", 0.044, 0.5827, 0.5163], ["H", "4a", 0.0641, 0.4011, 0.2109], ["H", "4a", 0.1307, 0.4686, 0.0059], ["H", "4a", 0.1368, 0.4576, 0.3493], ["H", "4a", 0.2207, 0.742, 0.7594], ["P", "4a", 0.0918, 0.1359, 0.6772], ["P", "4a", 0.2471, 0.7664, 0.8953], ["O", "4a", 0.0068, 0.9625, 0.6757], ["O", "4a", 0.0573, 0.387, 0.0457], ["O", "4a", 0.0596, 0.3857, 0.308], ["O", "4a", 0.1105, 0.8747, 0.4048], ["O", "4a", 0.1126, 0.8646, 0.9511], ["O", "4a", 0.1858, 0.1568, 0.8031], ["O", "4a", 0.1861, 0.1644, 0.5524], ["O", "4a", 0.23, 0.5909, 0.4589]], "relaxed_in": "r²SCAN+U+rVV10 (U = 2.3 eV on Co)", "starting_structure": "a measured one from the Crystallography Open Database"}, "ground_state": {"method": "r²SCAN+U+rVV10", "program": "dft", "energy_above_hull_meV_per_atom": 11, "magnetic_order": "antiferromagnetic"}, "notes_on_the_results": {"notes": ["They are fitted to E = −Σ J e·e over pairs of unit vectors, so a positive J favours parallel spins. There are 16 couplings, out to 7.4 Å, which take in those of longer bonds. Of the couplings, 3 are too small to tell from none, and taken as none. The fit misses the energies by 0.01 meV per spin, where those energies span 6.5 meV per spin.", "All of one atom's couplings add up to: Co1 +5.95, Co2 +6.30 meV. In such a sum each counts as positive where it favours this order. In the model, parallel spins lie 1.3 meV per spin above this order, with the structure held.", "In the model this order is stable against every small turn, so no spiral, canting or other order lies lower.", "In one direction its order has next to no stiffness, since its layers or chains are hardly coupled or since couplings cancel, and a lone layer or chain of such spins never quite orders. So the Monte Carlo's figure is only an estimate: the temperature at which the order spreads across the finite sample that was simulated, or across one of its layers. Whether and where the real crystal orders would depend on its anisotropy and on quantum fluctuations, which are left out.", "The remaining notes are on the crystal's structure and ground state.", "The lowest calculated mixture of competing phases rests on the fitted energy of Co, with which that metal's compounds are usually off by 0.1 eV for each of its atoms, and seldom by over 0.3. Alloys and other metal-rich compounds of Co are left out in r²SCAN+U+rVV10, and one of them might lower the mixture."]}, "run_times": {"this_property": ["r²SCAN+U+rVV10 single point, 23 runs (spin-polarised): from 28 s to 96 s (both of those: 72 atoms, 3×3×3 k-mesh) on 16 vCPUs, summing to 19 min.", "UppASD, classical Heisenberg Monte Carlo temperature scan with the model's ground state and spin waves (8 spins and 52 couplings per cell, supercells of some thousands of spins): 20 s on 16 vCPUs (Intel Xeon).", "Together these used 5.1 vCPU-hours."]}}